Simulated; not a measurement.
{"formula": "NaCdPSe4", "space_group": "I-4", "property": "refractive index and optical absorption", "method": {"name": "r²SCAN+rVV10 by independent particles, moved to HSE06's gap, without excitons, local fields, phonons or spin–orbit coupling", "program": "dft", "known_error": "In our tests on 54 crystals with direct gaps over 1.2 eV, it missed the refractive index measured below the gap by 3% on average, while Abbe numbers were about a quarter too high, and absorption near the edge was often only half the measured."}, "notes": ["Local fields, which are strong in a molecule or a molecular ion, would lower the index most along its bonds, and can halve the birefringence.", "The onsets share the error of HSE06's gap. In our tests on 150 semiconductors to which it gave 1 to 4 eV, HSE06 missed the measured gap by 0.3 eV on average, and was up to about 1 eV too narrow in ionic ones.", "Coordinates of k are in the reciprocal axes of the conventional cell.", "The remaining notes are on the crystal's structure and ground state.", "The gap in r²SCAN+rVV10 is typically 20 to 30% too narrow, by our tests."], "structure": {"cell": {"a": 6.683, "c": 9.314}, "sites": [["Na", "2a", 0, 0, 0], ["Cd", "2b", 0, 0, 0.5], ["P", "2c", 0, 0.5, 0.25], ["Se", "8g", 0.1968, 0.2817, 0.3598]], "relaxed_in": "r²SCAN+rVV10", "starting_structure": "a calculated one from the Alexandria database"}, "values": {"refractive_index_at_long_wavelengths": 2.23, "electronic_permittivity": 4.98, "refractive_index_at_589_nm": 2.36, "refractive_index_at_589_nm_by_polarisation": {"across c": 2.41, "along c": 2.26}, "birefringence_at_long_wavelengths": 0.144, "birefringence_at_589_nm": 0.155, "abbe_number": 12, "onset_of_direct_absorption_at_1_per_μm_eV": 3.28, "onset_above_band_gap_eV": 0.31, "onset_of_direct_absorption_at_10_per_μm_eV": 3.69, "direct_absorption_at_589_nm_per_μm": 0, "efficiency_of_an_ideal_solar_cell_0.5_μm_thick_by_direct_absorption_percent": 2.2}, "ground_state": {"method": "r²SCAN+rVV10", "program": "dft", "energy_above_hull_meV_per_atom": 81, "magnetic_order": "none"}, "notes_on_the_results": {"notes": ["Every transition is moved up by 0.70 eV, which makes the least direct gap 3.23 eV, as in HSE06. The band gap in HSE06 is 2.97 eV, and without phonons nothing is absorbed between the two.", "The transition across r²SCAN+rVV10's least direct gap, at the zone-boundary point k = (0, 0, 1), is weak: its Kane energy 2|p|²/m is 0.09 eV, as a mean over polarisations (0.14 across c and 0.00 along c). That is summed over the 2 transitions within about 0.03 eV of the lowest. The first transition at that point whose mean Kane energy is 1 eV or more lies 1.79 eV higher.", "The polarisations' onsets lie close together: their spread, from where one reaches 1 per μm to where all do, is 0.05 eV.", "Up to 10 eV, the mean ε₂, smoothed by 0.1 eV, has peaks of 8.2 at 5.0 eV, 6.7 at 7.8 eV and 6.1 at 9.1 eV.", "Sunlight (AM1.5G) offers 2.0 mA/cm² above the band gap of 2.97 eV, of which a film 500 nm thick on a mirror, with no reflection at its front, absorbs 0.9 by direct transitions. With only the radiative loss of a perfect absorber with that gap, a film's efficiency would be 2.2%."]}, "run_times": {"this_property": ["HSE06 single point with band energies (7 atoms, 4×4×4 k-mesh, bands at 1 k-point): 23 s on 16 vCPUs (Intel Xeon).", "r²SCAN+rVV10 single point with independent-particle optics (7 atoms, 75 k-points, 87 bands, k·p interpolation between the k-points): 35 s on 4 vCPUs (Intel Xeon).", "r²SCAN+rVV10 single point with independent-particle optics (7 atoms, 75 k-points, 1 k-point for the optics, 16 empty bands): 28 s on 4 vCPUs (Intel Xeon).", "Together these used 10 vCPU-minutes."]}}